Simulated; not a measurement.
{"formula": "Sr2Mg17", "space_group": "R-3m", "property": "plasma frequency and Fermi velocity", "method": {"name": "r²SCAN", "program": "The DFT code and BoltzTraP2 26.3.1", "known_error": "In our tests on 28 metals, its plasma frequencies missed the measured ones by 13% in the median and were mostly too high, most of all in the magnets Fe and FeSn, at 1.7 and 2.6 times the measured."}, "notes": ["BoltzTraP2 interpolated the bands from 2891 irreducible k-points. The sums over the Fermi surface are at 300 K, without spin–orbit coupling. The plasma frequency is Drude's, unscreened. All electrons are taken to have one mean free path λ, which isn't calculated. Correlations that make electrons heavier are left out."], "values": {"plasma_frequency_eV": 3.95, "rms_fermi_velocity_1e5_m_per_s": 5.67, "resistivity_times_mean_free_path_1e-16_ohm_m2": 19.0, "lowest_plasma_frequency_eV": 3.87, "highest_plasma_frequency_eV": 4.11, "resistivity_times_mean_free_path_along_best_axis_1e-16_ohm_m2": 17.6, "resistivity_times_mean_free_path_along_worst_axis_1e-16_ohm_m2": 19.8}, "structure": {"cell": {"a": 10.5, "c": 15.373}, "sites": [["Sr", "6c", 0, 0, 0.338], ["Mg", "6c", 0, 0, 0.0986], ["Mg", "9d", 0.5, 0, 0.5], ["Mg", "18f", 0.2959, 0, 0], ["Mg", "18h", 0.1656, 0.8344, 0.4864]], "relaxed_in": "r²SCAN", "starting_structure": "a calculated one from the Alexandria database"}, "ground_state": {"method": "r²SCAN", "program": "dft", "energy_above_hull_meV_per_atom": 0, "magnetic_order": "none"}, "notes_on_the_results": {"notes": ["The plasma frequency is 3.87 eV in the ab plane and 4.11 along c, with a root mean square of 3.95. On their own k-mesh, these sums have 0.48 states per eV and atom at the Fermi level.", "The resistivity times λ is 19.8 × 10⁻¹⁶ Ω m² in the ab plane and 17.6 along c, with a harmonic mean of 19.0."]}, "run_times": {"this_property": ["r²SCAN single point with band energies, 12 runs (19 atoms, 108 k-points): from 6 s (bands at 26 k-points) to 1.7 min (bands at 320 k-points) on 16 vCPUs, summing to 8.0 min.", "BoltzTraP2, band interpolation and Boltzmann transport, 6 runs (19 atoms): from 4 s (8 bands, 26 irreducible k-points) to 1.7 min (9 bands, 2,891 irreducible k-points) on 4 vCPUs (AMD EPYC), summing to 2.3 min.", "Together these used 2.3 vCPU-hours."]}}